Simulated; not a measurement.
{"formula": "PtAu2Zn6", "space_group": "Fmmm", "property": "Mössbauer parameters", "of": {"nucleus": "197Au"}, "method": {"name": "r²SCAN", "program": "dft", "known_error": "Those of linear gold(I) were 11 to 38% too small, and those of square-planar gold(III) up to 1.9 mm/s off, most of all where the measured one is near zero."}, "notes": ["Spin–orbit coupling is left out, which can move the gradients at and beside Pt and Au. In our tests it moved some heavy elements' by next to nothing, and Bi's in Bi₂Se₃ by over half.", "The line was fitted to shifts from −1.47 to +2.45 mm/s, so one outside that range may be further off."], "values": {"sites": {"Au": {"isomer_shift_mm_per_s": null, "quadrupole_splitting_mm_per_s": -1.58, "Vzz_1e21_V_per_m2": -14.9, "asymmetry": 0.14, "Vzz_axis": "along b (towards a neighbouring Zn)"}}}, "structure": {"cell": {"a": 4.606, "b": 8.355, "c": 13.842}, "sites": [["Pt", "4a", 0, 0, 0], ["Au", "8i", 0, 0, 0.3371], ["Zn", "8h", 0, 0.3281, 0], ["Zn", "16m", 0, 0.1667, 0.1662]], "relaxed_in": "r²SCAN", "starting_structure": "a calculated one from the Alexandria database"}, "ground_state": {"method": "r²SCAN", "program": "dft", "energy_above_hull_meV_per_atom": 47, "magnetic_order": "none"}, "notes_on_the_results": {"notes": ["The parameters are for atoms at rest. Velocities are for the γ ray of 77.3 keV. The splitting has the sign of eQVzz, for the ground level's tabulated quadrupole moment Q of +547 mb (Stone, IAEA, INDC(NDS)-0833, 2021).", "At Au the isomer shift comes out as +2.49 mm/s.", "By Löwdin's projections in the DFT code, Au's d orbitals hold 9.78 electrons, and dxy + dx²−y² − (dxz + dyz)/2 − dz² is +0.02, with z along the axis of Vzz. These counts move charge from anions to cations, so they compare only between sites with like neighbours, and to about 0.03 electron. A positive imbalance makes Vzz more positive, but uneven p orbitals, which aren't counted, often outweigh it.", "The isomer shift is against a source in Pt, from the density at the nucleus by a straight line that is fitted to the measured shifts of 12 sites. It misses those by nearly a fifth of their range, so the shift isn't given as a value."]}, "run_times": {"this_property": ["r²SCAN single point with electric field gradients (9 atoms, 3,000 k-points): 1.8 min on 4 vCPUs (Intel Xeon).", "r²SCAN single point with electric field gradients on a coarser k-mesh as a check (9 atoms, 1,536 k-points): 44 s on 4 vCPUs (Intel Xeon).", "r²SCAN single point (9 atoms, 648 k-points): 37 s on 4 vCPUs (AMD EPYC).", "Together these used 13 vCPU-minutes."]}}